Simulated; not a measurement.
{"formula": "InAl3(BO3)4", "space_group": "R32", "property": "electronic permittivity and Born charges", "method": {"name": "HSE06 perturbation theory, with the ions held, on the structure from r²SCAN", "program": "dft", "known_error": "In our tests of HSE06 on 19 crystals without moments, the electronic permittivity was typically 2% from the measured one, and at worst 35% too low."}, "notes": ["The indices and the reflectance, at normal incidence, hold well below the gap and above the vibrations, and the polarisability is by Clausius and Mossotti's relation. A single permittivity is a mean over directions, and the single index and the reflectance follow from the mean electronic permittivity. The principal indices are listed lowest first, and the birefringence is their spread.", "Tensors have x along a and y in the plane of a and b, and a Born tensor is that of the atom at its site's listed position, with a row for each direction of the field. An element's sites are numbered in the structure's order.", "The structure's stability wasn't tested in HSE06.", "The remaining notes are on the crystal's structure and ground state.", "The gap in r²SCAN is typically 20 to 30% too narrow, by our tests."], "values": {"electronic_permittivity": 3.11, "refractive_index": 1.76, "principal_refractive_indices": [1.703, 1.791, 1.791], "birefringence": 0.088, "reflectance_below_the_gap": 0.076, "electronic_polarisability_Å3_per_formula_unit": 17.3, "electronic_permittivity_tensor": [[3.21, 0, 0], [0, 3.21, 0], [0, 0, 2.9]], "born_charges_e": [{"site": "In", "mean": 3.54, "tensor": [[3.61, 0, 0], [0, 3.61, 0], [0, 0, 3.4]]}, {"site": "Al", "mean": 3.2, "tensor": [[3.14, 0, 0], [0, 3.28, 0.11], [0, 0.08, 3.19]]}, {"site": "B1", "mean": 2.28, "tensor": [[2.85, 0, 0], [0, 2.85, 0], [0, 0, 1.14]]}, {"site": "B2", "mean": 2.26, "tensor": [[2.51, 0, 0], [0, 3.05, 0.12], [0, -0.16, 1.22]]}, {"site": "O1", "mean": -1.83, "tensor": [[-2.51, 0, 0], [0, -1.57, -0.16], [0, -0.13, -1.4]]}, {"site": "O2", "mean": -1.82, "tensor": [[-2.59, 0, 0], [0, -1.43, -0.25], [0, -0.21, -1.45]]}, {"site": "O3", "mean": -1.88, "tensor": [[-2.51, 0.07, -0.11], [0.08, -1.59, -0.29], [-0.05, -0.28, -1.54]]}]}, "structure": {"cell": {"a": 9.249, "c": 7.129}, "sites": [["In", "3a", 0, 0, 0], ["Al", "9d", 0.556, 0, 0], ["B", "3b", 0, 0, 0.5], ["B", "9e", 0.446, 0, 0.5], ["O", "9e", 0.5932, 0, 0.5], ["O", "9e", 0.8513, 0, 0.5], ["O", "18f", 0.0324, 0.2145, 0.1828]], "relaxed_in": "r²SCAN", "starting_structure": "a calculated one from the Alexandria database"}, "ground_state": {"method": "r²SCAN", "program": "dft", "energy_above_hull_meV_per_atom": 10, "magnetic_order": "none"}, "run_times": {"this_property": ["HSE06 single point (20 atoms, 3×3×3 k-mesh): 22 s on 16 vCPUs (Intel Xeon).", "HSE06 DFPT permittivity and Born charges with their ground state (20 atoms, 3×3×3 k-mesh, further k-points of its own for the field's response): 54 s on 16 vCPUs (Intel Xeon).", "Together these used 20 vCPU-minutes."]}}